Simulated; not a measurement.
{"formula": "CePdIn2", "space_group": "Cmcm", "property": "Bader charges", "method": {"name": "r²SCAN, with Bader's analysis of the density", "program": "our DFT code", "known_error": "In our tests on over 100 crystals, our DFT code's and VASP's mean charges of an element differed by 0.01 e in the median, and by about 0.3 e at most, in perchlorates, where our DFT code's match a calculation with all the electrons."}, "notes": ["A Bader charge is not an oxidation state: in a salt it's usually smaller, and in an alloy it also counts how the atoms share the space.", "Our own script averages the atoms' charges, and gives any maximum of the density on a bond between two like atoms of a non-metal or metalloid to those atoms.", "Electrons between the atoms, as in an electride, count as an atom's unless the density has a maximum there.", "The remaining notes are on the crystal's structure and ground state.", "r²SCAN leaves the 4f electron of trivalent Ce at the Fermi level, which can make an insulator a metal. A partly filled 4f shell has several states in r²SCAN, and a calculation can end in one that is up to 0.1 eV per atom above the lowest.", "r²SCAN can give a metal moments that are too large, or that the real one lacks, and can choose the wrong order."], "caution": "The crystal's structure or ground state is in some doubt; see the notes after the results.", "structure": {"cell": {"a": 4.666, "b": 10.686, "c": 7.478}, "sites": [["Ce", "4c", 0, 0.079, 0.25], ["Pd", "4c", 0, 0.7952, 0.25], ["In", "8f", 0, 0.3617, 0.0504]], "relaxed_in": "r²SCAN", "starting_structure": "a calculated one from the Materials Project"}, "values": {"mean_charges_e": {"Ce": 1.39, "Pd": -1.1, "In": -0.14}, "mean_basin_volumes_Å3": {"Ce": 22.7, "Pd": 23.2, "In": 23.7}}, "ground_state": {"method": "r²SCAN", "program": "our DFT code", "energy_above_hull_meV_per_atom": 0, "magnetic_order": "ferromagnetic", "kind_of_order_is_decided_in_this_method": false}, "notes_on_the_results": {"notes": ["The remaining notes are on the crystal's structure and ground state.", "Learned potentials relaxed some other structures of this formula and put them higher, and DFT didn't calculate them, so one may still be lower.", "The magnetic order is undecided, since the lowest states are too close to rank with confidence.", "The magnetic order is in doubt, since the runs that ranked the orders may have filled the orbitals differently."]}, "run_times": {"this_property": ["Our DFT code, r²SCAN single point with Bader charges (8 atoms, 540 k-points, spin-polarised): 2.0 min on 16 vCPUs (AMD EPYC)."]}}